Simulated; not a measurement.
{"formula": "Sr2FeSbO6", "space_group": "Fm-3m", "property": "altermagnetism and spin splitting", "method": {"name": "r²SCAN+U (U = 2.5 eV on Fe)", "program": "dft", "known_error": "Its classing of a given order agreed with a second analysis for all 137 antiferromagnets in our tests, so it is as sure as the calculated order and structure."}, "notes": ["The values leave out spin–orbit coupling.", "The remaining notes are on the crystal's structure and ground state.", "In our tests on oxides, the gap in r²SCAN with a U missed measured ones by 0.5 eV on average, and was about as often too wide as too narrow.", "r²SCAN+U can choose the wrong magnetic order, or give one to a crystal that really has none."], "values": {"is_altermagnet": false, "largest_spin_moment_within_a_sphere_μB": 4.0}, "structure": {"cell": {"a": 7.939}, "sites": [["Sr", "8c", 0.25, 0.25, 0.25], ["Fe", "4a", 0, 0, 0], ["Sb", "4b", 0.5, 0.5, 0.5], ["O", "24e", 0.2519, 0, 0]], "relaxed_in": "r²SCAN+U (U = 2.5 eV on Fe)", "starting_structure": "a calculated one from the Open Quantum Materials Database"}, "ground_state": {"method": "r²SCAN+U", "program": "dft", "energy_above_hull_meV_per_atom": 8, "magnetic_order": "antiferromagnetic"}, "notes_on_the_results": {"notes": ["In the calculated order, spins are opposed in 2/3 of the Fe–Fe pairs at 5.61 Å and in none at 7.94 Å. The real crystal's pattern can be another.", "It isn't an altermagnet, since a translation takes one spin's atoms to the other's, which makes the two spins' bands the same at every k-point. None of the orders that were searched is one.", "The remaining notes are on the crystal's structure and ground state.", "The crystal lies 8 meV per atom above another structure of this formula, one from Alexandria in space group P2_1/c."]}}